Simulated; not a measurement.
{"formula": "La3Ag3Au2", "space_group": "P-62m", "property": "Mössbauer parameters", "of": {"nucleus": "197Au"}, "method": {"name": "r²SCAN", "program": "dft", "known_error": "Those of linear gold(I) were 11 to 38% too small, and those of square-planar gold(III) up to 1.9 mm/s off, most of all where the measured one is near zero."}, "notes": ["Spin–orbit coupling is left out, which can move the gradients at and beside Au. In our tests it moved some heavy elements' by next to nothing, and Bi's in Bi₂Se₃ by over half.", "The line was fitted to shifts from −1.47 to +2.45 mm/s, so one outside that range may be further off."], "values": {"sites": {"Au": {"isomer_shift_mm_per_s": null, "quadrupole_splitting_mm_per_s": 2.21, "Vzz_1e21_V_per_m2": 20.8, "asymmetry": 0, "Vzz_axis": "along c"}}}, "structure": {"cell": {"a": 7.607, "c": 4.075}, "sites": [["La", "3f", 0.3828, 0, 0], ["Ag", "3g", 0.7714, 0, 0.5], ["Au", "2d", "1/3", "2/3", 0.5]], "relaxed_in": "r²SCAN", "starting_structure": "a calculated one from the Alexandria database"}, "ground_state": {"method": "r²SCAN", "program": "dft", "energy_above_hull_meV_per_atom": 49, "magnetic_order": "none"}, "notes_on_the_results": {"notes": ["The parameters are for atoms at rest. Velocities are for the γ ray of 77.3 keV. The splitting has the sign of eQVzz, for the ground level's tabulated quadrupole moment Q of +547 mb (Stone, IAEA, INDC(NDS)-0833, 2021).", "At Au the isomer shift comes out as +7.33 mm/s.", "By Löwdin's projections in the DFT code, Au's d orbitals hold 9.57 electrons, and dxy + dx²−y² − (dxz + dyz)/2 − dz² is +0.02, with z along the axis of Vzz. These counts move charge from anions to cations, so they compare only between sites with like neighbours, and to about 0.03 electron. A positive imbalance makes Vzz more positive, but uneven p orbitals, which aren't counted, often outweigh it.", "The isomer shift is against a source in Pt, from the density at the nucleus by a straight line that is fitted to the measured shifts of 12 sites. It misses those by nearly a fifth of their range, so the shift isn't given as a value."]}, "run_times": {"this_property": ["r²SCAN single point with electric field gradients (8 atoms, 2,420 k-points): 3.1 min on 4 vCPUs (Intel Xeon).", "r²SCAN single point with electric field gradients on a coarser k-mesh as a check (8 atoms, 1,296 k-points): 2.3 min on 4 vCPUs (Intel Xeon).", "r²SCAN single point (8 atoms, 588 k-points): 42 s on 4 vCPUs (AMD EPYC).", "Together these used 25 vCPU-minutes."]}}